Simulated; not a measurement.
{"formula": "CaNi(SeO4)2", "space_group": "R-3", "property": "Bader charges", "method": {"name": "r²SCAN+U (U = 2.4 eV on Ni), with Bader's analysis of the density", "program": "our DFT code", "known_error": "In our tests on over 100 crystals, our DFT code's and VASP's mean charges of an element differed by 0.01 e in the median, and by about 0.3 e at most, in perchlorates, where our DFT code's match a calculation with all the electrons."}, "notes": ["A Bader charge is not an oxidation state: in a salt it's usually smaller, and in an alloy it also counts how the atoms share the space.", "Our own script averages the atoms' charges, and gives any maximum of the density on a bond between two like atoms of a non-metal or metalloid to those atoms.", "The remaining notes are on the crystal's structure and ground state.", "In our tests on oxides of divalent Mn or Ni, the gap in r²SCAN with a U was mostly too narrow, by up to 1.8 eV.", "r²SCAN+U can choose the wrong magnetic order, or give one to a crystal that really has none."], "caution": "The crystal's structure or ground state is in some doubt; see the notes after the results.", "values": {"mean_charges_e": {"Ca": 1.71, "Ni": 1.44, "Se": 2.94, "O": -1.13}, "mean_basin_volumes_Å3": {"Ca": 13.4, "Ni": 8.8, "Se": 7.9, "O": 13.3}}, "structure": {"cell": {"a": 4.87, "c": 21.099}, "sites": [["Ca", "3a", 0, 0, 0], ["Ni", "3b", 0, 0, 0.5], ["Se", "6c", 0, 0, 0.2465], ["O", "6c", 0, 0, 0.3246], ["O", "18f", 0.0046, 0.3282, 0.7748]], "relaxed_in": "r²SCAN+U (U = 2.4 eV on Ni)", "starting_structure": "a calculated one from the Alexandria database"}, "ground_state": {"method": "r²SCAN+U", "program": "our DFT code", "energy_above_hull_meV_per_atom": 91, "magnetic_order": "ferromagnetic", "kind_of_order_is_decided_in_this_method": false}, "notes_on_the_results": {"notes": ["The remaining notes are on the crystal's structure and ground state.", "The magnetic order is undecided, since the lowest states are too close to rank with confidence.", "The gap depends on the order: in r²SCAN+U and on the same k-points, another state, with opposed spins and no net moment, has a gap that is 0.06 eV wider."]}, "run_times": {"this_property": ["Our DFT code, r²SCAN+U single point with Bader charges (12 atoms, 256 k-points, spin-polarised): 17 s on 16 vCPUs (AMD EPYC)."]}}